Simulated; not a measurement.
{"formula": "Pd4CuAg", "space_group": "P4/mmm", "property": "Bader charges", "method": {"name": "r²SCAN, with Bader's analysis of the density", "program": "our DFT code", "known_error": "In our tests on over 100 crystals, our DFT code's and VASP's mean charges of an element differed by 0.01 e in the median, and by about 0.3 e at most, in perchlorates, where our DFT code's match a calculation with all the electrons."}, "notes": ["Sites are numbered by element in the order of the structure's list, and are given only where an element's atoms differ by 0.05 e or more.", "A Bader charge is not an oxidation state: in a salt it's usually smaller, and in an alloy it also counts how the atoms share the space.", "Our own script averages the atoms' charges, and gives any maximum of the density on a bond between two like atoms of a non-metal or metalloid to those atoms.", "Electrons between the atoms, as in an electride, count as an atom's unless the density has a maximum there."], "values": {"mean_charges_e": {"Pd": -0.1, "Cu": 0.27, "Ag": 0.13}, "charges_of_unlike_sites_e": {"Pd1": -0.07, "Pd2": -0.13}, "mean_basin_volumes_Å3": {"Pd": 15.5, "Cu": 10.9, "Ag": 15.4}}, "structure": {"cell": {"a": 2.766, "c": 11.545}, "sites": [["Pd", "2g", 0, 0, 0.3208], ["Pd", "2h", 0.5, 0.5, 0.1492], ["Cu", "1a", 0, 0, 0], ["Ag", "1d", 0.5, 0.5, 0.5]], "relaxed_in": "r²SCAN", "starting_structure": "a calculated one from the Alexandria database"}, "ground_state": {"method": "r²SCAN", "program": "our DFT code", "energy_above_hull_meV_per_atom": 7, "magnetic_order": "none"}, "run_times": {"this_property": ["Our DFT code, r²SCAN single point with Bader charges (6 atoms, 972 k-points): 26 s on 4 vCPUs (AMD EPYC)."]}}